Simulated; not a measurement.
{"formula": "Ca2CuZn2P3", "space_group": "P6_3/mmc", "property": "point defect", "of": {"defect": "interstitial H"}, "method": {"name": "HSE06 supercell at one k-point, with the atoms held where r²SCAN left them after a search in PBEsol, and corrected for its size", "program": "VASP 6.6.1, with our DFT code for the band gap and the permittivities, our DFT code for the step to the valence-band top, and pydefect 0.10.1 for the correction", "known_error": "Hydrogen's levels were 0.09 eV from measured ones on average in eight semiconductors. Any check of this hybrid's levels against measurement, here or in the notes, used r²SCAN's step from the supercell's highest filled level to the valence-band top. None was repeated with the hybrid's own step, which is used here. That step is calculated in our DFT code, and is taken to be the same in VASP."}, "notes": ["Charges from +1 to −1 were calculated, in a supercell of 112 atoms whose images lie 10.6 Å apart. There, at one mean-value k-point, away from Γ, VASP relaxed 13 defect structures with PBEsol, and then, with r²SCAN, the best at each charge that the defect held. A relaxation stops, often at its first step in the second functional, once it is predicted to gain under 4 meV more in the first or 8 meV in the second, and that gain is counted. One that runs out of steps may have up to 50 meV left. The size correction (after Kumagai and Oba) uses a static permittivity of 16 to 20 by axis.", "Only its likeliest places were calculated, so a lower one may have been missed. Only the nearest neighbours are listed, so longer bonds may be left out.", "A shallow level's depth isn't the hybrid's own, since the model takes its mass and permittivity from the study in r²SCAN."], "caution": "The crystal's structure or ground state is in some doubt; see the notes after the results.", "values": {"host_band_gap_eV": 0.88, "stable_charges": [0, -1], "transition_levels": [{"charges": "0/-1", "above_valence_band_eV": 0.02, "below_conduction_band_eV": 0.87, "kind": "shallow acceptor"}]}, "structure": {"cell": {"a": 4.015, "c": 21.465}, "sites": [["Ca", "4e", 0, 0, 0.1586], ["Cu", "2c", "1/3", "2/3", 0.25], ["Zn", "4f", "1/3", "2/3", 0.5424], ["P", "2d", "1/3", "2/3", 0.75], ["P", "4f", "1/3", "2/3", 0.0749]], "relaxed_in": "r²SCAN", "starting_structure": "a measured one from the Crystallography Open Database"}, "ground_state": {"method": "r²SCAN", "program": "our DFT code", "energy_above_hull_meV_per_atom": 0, "magnetic_order": "none"}, "notes_on_the_results": {"notes": ["VASP then ran HSE06 on three of the defect's structures and on the perfect cell, with the atoms held. Those are the states that were stable in r²SCAN or might become so, and the hybrid hasn't tested any other charge. The valence-band top is the perfect cell's highest level, moved by HSE06's own step from its k-point to the true top, and the gap of 0.9 eV is HSE06's by our DFT code. The step from the perfect cell's highest filled level to the valence-band top is 0.50 eV, by two HSE06 runs in our DFT code on r²SCAN's structures: the perfect supercell at its one k-point, and the crystal's own cell on a k-mesh. Having only one k-point shifts that level, usually downwards through the exact exchange, and counting the step from it cancels that error.", "As the Fermi level rises through the gap, the defect's charge goes from 0 to −1. (0/−1) is shallow: no deeper state of its hole was found, and a hydrogen-like model with a calculated band mass of 0.37 free-electron masses binds it by roughly 0.016 eV. No positive state was found to be stable in the gap (though the crossing (+1/−1) lies only 0.05 eV inside the valence band).", "Counting from the valence-band top, the study from r²SCAN's energies, in the same gap, has (0/−1) shallow, about 0.016 eV from the valence-band top by a hydrogen-like model.", "At a charge of −1, it has 1 Cu at 1.58 Å and 3 Ca at 2.23 Å.", "The remaining notes are on the crystal's structure and ground state.", "In r²SCAN, a gap as narrow as this crystal's is often half the real one, or less."]}, "run_times": {"this_property": ["Our DFT code, r²SCAN single point (16 atoms, 72 k-points): 12 s on 4 vCPUs (AMD EPYC).", "Our DFT code, HSE06 single point with band energies (16 atoms, 98 k-points, bands at 1 k-point): 2.2 min on 16 vCPUs (AMD EPYC).", "Our DFT code, r²SCAN single point with band energies (16 atoms, 98 k-points, bands at 4 k-points): 12 s on 4 vCPUs (AMD EPYC).", "Our DFT code, r²SCAN DFPT Γ-point phonons, permittivity and Born charges with their ground state (16 atoms, 162 k-points, further k-points of its own for the field's response): 1.8 min on 16 vCPUs (AMD EPYC).", "pydefect, finite-size charge corrections, 16 runs: 2 to 4 s each on 4 vCPUs, summing to 36 s.", "Our DFT code, HSE06 single point of the perfect supercell for the step to the valence-band top (112 atoms, 1 k-point): 2.0 min on 16 vCPUs (Intel Xeon).", "Our DFT code, HSE06 single point with band edges for the step to the valence-band top (16 atoms, 98 k-points): 67 s on 16 vCPUs (Intel Xeon).", "Its runs, timed or not, include those on the perfect crystal, and the semilocal search for the defect's structures."]}}